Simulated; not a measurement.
{"formula": "YZrFe4Si4", "space_group": "P4/mmm", "property": "magnetic moments under pressure", "method": {"name": "r²SCAN, from cells of slightly less and more volume with the shape and atoms relaxed, at 0 K", "program": "dft", "known_error": "In our tests of r²SCAN on three strongly magnetic metals, the net moment's fall with pressure was within 12% of the measured one in two of them, but three times too small in YFe₂, and in 29 crystals whose d ln m/d ln V was 1 or more, another meta-GGA found no magnetic order in half, and typically differed by a factor of two in the rest."}, "notes": ["The remaining notes are on the crystal's structure and ground state.", "r²SCAN puts the magnetic metals Cr, Fe and Co too low in energy beside many of their compounds, so one that has been made can seem unstable, most of all where that element is among its competing phases.", "r²SCAN can give a metal moments that are too large, or that the real one lacks, and can choose the wrong order."], "structure": {"cell": {"a": 3.769, "c": 10.509}, "sites": [["Y", "1a", 0, 0, 0], ["Zr", "1d", 0.5, 0.5, 0.5], ["Fe", "4i", 0, 0.5, 0.2537], ["Si", "2g", 0, 0, 0.3901], ["Si", "2h", 0.5, 0.5, 0.1146]], "relaxed_in": "r²SCAN", "starting_structure": "a calculated one, made by putting other elements into a structure from the Materials Project or the Crystallography Open Database and relaxing it with the learned potential PET-OMat"}, "values": {"log_moment_slope_with_log_volume": 0.69, "hydrostatic_bulk_modulus_GPa": 142}, "ground_state": {"method": "r²SCAN", "program": "dft", "energy_above_hull_meV_per_atom": 15, "magnetic_order": "ferromagnetic"}, "notes_on_the_results": {"notes": ["With 2% less and more volume (steps of 0.02 in ln V), and the shape and atoms relaxed, in the same magnetic order, the pressure changes by +2.97 and −2.72 GPa, which is a bulk modulus of 142 GPa. Each 1% of volume changes a by 0.35% and c by 0.30%.", "The integral of the spin density's size, which is 1.17 μB per atom, changes by −1.39% when squeezed and by +1.37% when stretched, so d ln m/d ln V is 0.69. The net moment changes by −0.093 and +0.090 μB per formula unit."]}, "run_times": {"this_property": ["r²SCAN relaxation in a fixed cell, 5 runs (10 atoms, 588 k-points, spin-polarised): from 14 s (2 steps) to 19 s (3 steps) on 16 vCPUs (AMD EPYC), summing to 81 s."]}}